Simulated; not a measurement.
{"material": "amorphous SiO₂/largely crystalline HfO₂ with an oxide layer of 50% B and 50% La", "family": "dipole layers between amorphous silica and largely crystalline hafnia", "design": {"dopant": "B", "codopant": "La", "share": 50}, "added_cations_1e14_per_cm2": {"B": 3.63, "La": 3.63}, "method": "Learned potentials made this structure. NEP89 quenched the two films, and PET-MAD relaxed them, and then, with every mass set to 25 u, melted the middle of the stack at 5000 K, held it at 3200 K for 4.5 ps, cooled it to 1400 K in 9 ps and then to 100 K, and relaxed it. r²SCAN at 500 eV (PAW, Γ point, dipole correction) then relaxed it for up to 12 steps, towards 0.12 eV/Å. Atoms tagged 0 stayed where the potentials put them, and those tagged 2 moved as one body. The undoped stacks' and crystalline oxides' values were calculated beforehand in the DFT code, with the same PAW files. A threshold shift is the vacuum step of a blank, which is the same stack with a layer of HfO₂, less this stack's.", "check_against_measurements": "This method missed its check: for six elements, differences between mean shifts were 0.32 V off, where 0.25 was allowed and predicting no change gives 0.44. That supports a large change's direction, and not its size. The other quantities are unchecked.", "limits": "There is no silicon channel, gate metal or fixed charge, and the layer was put at the interface by hand. The potentials have no explicit long-range electrostatics. PET-MAD's energies favour large dipoles more than r²SCAN's do, so it probably exaggerates differences between layers. The slab's free faces can set its gap. The melt's height is fixed by an assumed volume for each oxide, which the added thickness mostly repeats.", "note": "This is one small glass. Its step scatters from glass to glass by 0.6 to 1.2 V, depending on the layer, so only the mean of many is a prediction. A state's shares are as the DFT code divides it among the atoms, and another division would give other shares.", "zero_of_the_shifts": "The blank only adds HfO₂ to HfO₂, which should shift nothing, yet its vacuum step lies 0.26 ± 0.05 V from that of the stack with no layer, for an unknown cause. So the zero of these shifts is unsure by about that much, and those from the blank were mostly more negative than the measured ones.", "threshold_shift_of_all_cells_V": {"mean": -0.439, "standard_error": 0.071, "cells": 127, "mean_from_the_stack_with_no_layer": -0.179}, "r2SCAN": {"vacuum_step_hafnia_less_silica_eV": -0.163, "slab_gap_eV": 4.22, "highest_filled_state_shares": {"O": 0.93, "Si": 0.0, "Hf": 0.05, "La": 0.01, "B": 0.01}, "lowest_empty_state_shares": {"O": 0.51, "Si": 0.02, "Hf": 0.41, "La": 0.05, "B": 0.01}, "threshold_shift_V": -1.425, "largest_force_left_eV_per_angstrom": 0.842, "dopants": {"B": {"effective_coordination_number": 3.2, "oxygen_bond_angstrom": 1.39, "share_of_its_oxygens_on_Si": 0.18, "share_of_its_oxygens_on_Hf": 0.55}, "La": {"effective_coordination_number": 5.81, "oxygen_bond_angstrom": 2.439, "share_of_its_oxygens_on_Si": 0.0, "share_of_its_oxygens_on_Hf": 0.81}}, "Si_O_Si_bridges": 47, "oxygens_on_one_Si": 2, "O_O_bonds": 0}, "structure_from_the_learned_potentials": {"cell_angstrom": [10.5, 10.5, 29.0], "elements": "O Si O O Si O O O O O O O Si Si O O Si Si O O Si O O O O O O Si Si O Si Si O Si Si Si O Si O O O Si Si O O O O O Si Si O O Si Si O O O O O O Si O O O O Si O O O O Si O O O O Hf O O Hf O O O O O O O Hf O O O O O O Hf O O O O Hf O O O Hf Hf O O Hf Hf O O O O O O O O Hf O Hf O Hf Hf O Hf O Hf O Hf O Hf Hf O Hf O O Hf O Hf Hf O O Hf O Hf O O La O O La O O O La B O O O O B B La B O", "tags": "11101010001001110000010010011111101100010101111100010010000101001011001012222211221111222121212211221211112221111112122212222121211121212221121111111111111111111111", "positions_angstrom": [[2.375, 5.257, 10.18], [2.103, 8.099, 11.847], [10.123, 1.828, 11.027], [10.174, 3.996, 5.188], [5.975, 1.441, 11.784], [6.128, 1.006, 5.666], [5.694, 1.424, 10.189], [4.032, 7.667, 8.289], [0.287, 7.834, 7.504], [8.171, 8.088, 7.854], [5.425, 0.026, 12.409], [9.475, 1.37, 5.579], [5.433, 10.312, 6.56], [2.876, 3.932, 9.355], [9.877, 8.473, 9.843], [8.919, 10.078, 11.577], [9.619, 8.668, 8.254], [2.504, 10.096, 6.822], [2.319, 4.42, 5.567], [2.261, 8.677, 6.02], [0.765, 8.012, 5.96], [7.068, 6.869, 10.012], [1.303, 0.606, 6.449], [10.314, 9.224, 5.349], [7.347, 5.569, 12.527], [5.412, 8.695, 6.243], [7.575, 3.194, 5.49], [2.04, 5.133, 11.777], [4.869, 9.084, 11.854], [4.025, 3.33, 10.306], [6.471, 6.435, 11.458], [8.699, 1.062, 10.986], [9.975, 4.178, 9.832], [4.936, 7.294, 6.985], [4.562, 3.996, 11.674], [0.436, 3.138, 10.582], [6.409, 2.52, 7.792], [6.594, 1.3, 8.854], [6.242, 6.45, 7.432], [1.644, 2.853, 9.506], [8.523, 5.543, 8.412], [9.871, 8.797, 11.432], [10.264, 0.127, 6.233], [8.1, 1.121, 9.468], [0.944, 3.94, 11.911], [3.444, 8.672, 12.556], [5.31, 5.34, 11.187], [5.903, 7.839, 12.083], [9.132, 2.937, 5.897], [0.816, 5.0, 5.82], [6.099, 10.469, 8.043], [2.342, 7.973, 10.256], [6.217, 2.586, 6.167], [9.75, 4.507, 8.286], [1.653, 6.596, 12.331], [9.269, 3.171, 7.501], [0.504, 5.069, 7.418], [4.152, 6.164, 6.109], [0.719, 6.55, 5.256], [4.538, 9.31, 10.27], [3.755, 4.588, 6.339], [3.338, 4.564, 12.616], [2.544, 9.824, 8.414], [3.454, 4.271, 7.903], [0.855, 9.104, 12.022], [7.463, 6.754, 8.425], [5.284, 2.766, 12.454], [7.572, 1.67, 11.988], [3.888, 0.28, 6.419], [4.923, 3.544, 5.841], [3.372, 8.731, 9.29], [9.679, 10.195, 7.696], [0.676, 7.886, 16.736], [2.73, 2.582, 21.792], [0.004, 2.574, 21.986], [4.134, 7.824, 22.282], [2.762, 0.825, 23.743], [8.013, 0.826, 23.743], [0.287, 4.62, 18.337], [3.855, 7.85, 20.161], [10.498, 6.07, 21.991], [8.008, 4.325, 23.758], [1.14, 6.412, 19.291], [4.627, 8.501, 15.525], [3.04, 1.482, 17.992], [2.261, 2.622, 15.641], [9.38, 4.321, 22.282], [2.758, 4.322, 23.752], [0.323, 0.819, 23.802], [9.2, 9.536, 18.057], [2.721, 6.068, 21.795], [3.639, 6.796, 17.589], [7.971, 6.068, 21.796], [7.819, 5.84, 19.69], [7.98, 2.584, 21.796], [0.004, 9.569, 21.983], [9.057, 7.908, 20.142], [1.349, 9.468, 18.992], [1.471, 2.573, 23.374], [8.01, 7.822, 23.747], [2.347, 4.421, 18.163], [5.569, 7.828, 23.812], [7.767, 10.242, 16.648], [0.045, 8.014, 18.609], [6.617, 1.104, 15.586], [9.239, 0.947, 15.81], [4.134, 4.325, 22.282], [6.722, 2.576, 23.379], [5.25, 9.573, 21.99], [2.271, 10.308, 15.798], [7.183, 4.24, 16.829], [9.514, 4.396, 20.052], [5.832, 6.0, 16.216], [7.013, 4.058, 19.56], [6.552, 9.66, 18.278], [0.319, 7.822, 23.807], [7.985, 2.57, 15.945], [5.574, 0.825, 23.804], [9.386, 7.82, 22.279], [5.566, 4.325, 23.811], [7.974, 9.615, 19.67], [4.139, 0.827, 22.278], [2.758, 7.822, 23.749], [6.718, 6.074, 23.382], [5.255, 2.577, 21.989], [8.41, 2.683, 19.351], [5.247, 6.076, 21.996], [5.56, 7.898, 17.262], [2.728, 9.572, 21.794], [3.12, 6.066, 19.41], [3.204, 9.689, 19.565], [10.224, 7.392, 14.612], [1.47, 9.569, 23.374], [4.947, 3.717, 16.224], [7.98, 9.572, 21.795], [2.8, 2.679, 19.552], [0.316, 4.32, 23.808], [9.39, 0.821, 22.277], [6.72, 9.574, 23.376], [3.882, 0.932, 20.241], [9.431, 5.51, 13.587], [1.466, 6.069, 23.378], [9.352, 7.544, 12.333], [2.833, 8.489, 16.22], [0.435, 5.536, 16.256], [2.059, 6.935, 15.098], [8.364, 6.21, 16.017], [7.65, 1.588, 17.86], [9.519, 3.283, 17.424], [4.167, 1.259, 16.014], [8.886, 0.822, 20.158], [6.496, 6.998, 18.873], [4.02, 9.319, 17.815], [2.881, 4.782, 15.797], [0.744, 6.858, 15.672], [7.355, 8.328, 16.161], [7.921, 3.892, 14.247], [3.907, 4.339, 20.147], [0.852, 2.68, 19.184], [5.915, 4.643, 16.453], [9.759, 6.854, 13.453], [0.84, 1.276, 16.95], [8.199, 4.894, 13.379], [9.214, 6.196, 18.179]]}, "structure_after_r2SCAN": {"cell_angstrom": [10.5, 10.5, 29.0], "elements": "O Si O O Si O O O O O O O Si Si O O Si Si O O Si O O O O O O Si Si O Si Si O Si Si Si O Si O O O Si Si O O O O O Si Si O O Si Si O O O O O O Si O O O O Si O O O O Si O O O O Hf O O Hf O O O O O O O Hf O O O O O O Hf O O O O Hf O O O Hf Hf O O Hf Hf O O O O O O O O Hf O Hf O Hf Hf O Hf O Hf O Hf O Hf Hf O Hf O O Hf O Hf Hf O O Hf O Hf O O La O O La O O O La B O O O O B B La B O", "tags": "11101010001001110000010010011111101100010101111100010010000101001011001012222211221111222121212211221211112221111112122212222121211121212221121111111111111111111111", "positions_angstrom": [[2.376, 5.336, 10.23], [2.158, 8.2, 11.884], [10.144, 1.924, 11.036], [10.174, 3.996, 5.188], [5.993, 1.555, 11.763], [6.128, 1.006, 5.666], [5.69, 1.498, 10.169], [4.032, 7.667, 8.289], [0.287, 7.834, 7.504], [8.171, 8.088, 7.854], [5.48, 0.137, 12.367], [9.475, 1.37, 5.579], [5.433, 10.312, 6.56], [2.92, 4.026, 9.399], [9.915, 8.542, 9.823], [8.963, 10.208, 11.547], [9.619, 8.668, 8.254], [2.504, 10.096, 6.822], [2.319, 4.42, 5.567], [2.261, 8.677, 6.02], [0.765, 8.012, 5.96], [6.962, 6.978, 9.933], [1.303, 0.606, 6.449], [10.314, 9.224, 5.349], [7.615, 5.851, 12.25], [5.412, 8.695, 6.243], [7.575, 3.194, 5.49], [2.041, 5.228, 11.836], [4.91, 9.213, 11.835], [4.171, 3.531, 10.27], [6.49, 6.612, 11.424], [8.713, 1.184, 10.97], [10.013, 4.223, 9.821], [4.936, 7.294, 6.985], [4.596, 4.118, 11.713], [0.467, 3.236, 10.64], [6.409, 2.52, 7.792], [6.594, 1.3, 8.854], [6.242, 6.45, 7.432], [1.727, 2.919, 9.633], [8.523, 5.543, 8.412], [9.947, 8.965, 11.378], [10.264, 0.127, 6.233], [8.109, 1.171, 9.451], [0.874, 4.105, 11.962], [3.514, 8.768, 12.542], [5.298, 5.525, 11.383], [5.988, 8.016, 12.084], [9.132, 2.937, 5.897], [0.816, 5.0, 5.82], [6.099, 10.469, 8.043], [2.394, 7.978, 10.294], [6.217, 2.586, 6.167], [9.75, 4.507, 8.286], [1.758, 6.702, 12.465], [9.269, 3.171, 7.501], [0.504, 5.069, 7.418], [4.152, 6.164, 6.109], [0.719, 6.55, 5.256], [4.558, 9.368, 10.243], [3.755, 4.588, 6.339], [3.316, 4.568, 12.622], [2.544, 9.824, 8.414], [3.454, 4.271, 7.903], [0.938, 9.256, 11.94], [7.463, 6.754, 8.425], [5.281, 2.85, 12.457], [7.585, 1.808, 11.946], [3.888, 0.28, 6.419], [4.923, 3.544, 5.841], [3.389, 8.744, 9.3], [9.679, 10.195, 7.696], [0.254, 9.399, 16.507], [2.72, 4.457, 21.643], [-0.006, 4.449, 21.837], [4.124, 9.699, 22.133], [2.752, 2.7, 23.594], [8.004, 2.701, 23.594], [0.221, 6.29, 18.263], [3.866, 9.695, 19.972], [10.488, 7.946, 21.842], [7.998, 6.2, 23.608], [1.016, 8.088, 19.194], [4.18, 10.026, 15.341], [2.761, 2.938, 18.056], [2.031, 4.285, 15.785], [9.371, 6.196, 22.133], [2.748, 6.198, 23.603], [0.313, 2.694, 23.652], [9.188, 11.277, 17.893], [2.711, 7.943, 21.646], [3.389, 8.585, 17.51], [7.961, 7.943, 21.647], [7.702, 7.587, 19.56], [7.97, 4.459, 21.647], [-0.006, 11.444, 21.834], [8.934, 9.779, 19.977], [1.42, 10.94, 18.603], [1.462, 4.448, 23.225], [8.001, 9.697, 23.598], [2.337, 6.151, 18.126], [5.559, 9.703, 23.663], [7.596, 11.664, 16.554], [-0.115, 9.656, 18.472], [6.294, 2.531, 15.883], [8.974, 2.53, 15.842], [4.124, 6.2, 22.132], [6.712, 4.452, 23.23], [5.24, 11.448, 21.841], [1.917, 11.917, 15.749], [7.021, 5.939, 16.447], [9.398, 6.203, 19.976], [5.347, 7.491, 15.879], [6.907, 5.822, 19.427], [6.553, 11.012, 18.213], [0.309, 9.697, 23.658], [7.658, 4.002, 16.169], [5.564, 2.7, 23.655], [9.376, 9.695, 22.13], [5.557, 6.2, 23.662], [7.98, 11.616, 19.505], [4.13, 2.702, 22.129], [2.748, 9.696, 23.6], [6.708, 7.949, 23.233], [5.245, 4.452, 21.84], [8.317, 4.442, 19.387], [5.237, 7.951, 21.846], [5.266, 9.52, 17.01], [2.718, 11.447, 21.644], [2.998, 7.882, 19.387], [3.194, 11.576, 19.307], [9.981, 8.388, 14.46], [1.46, 11.444, 23.225], [4.833, 5.124, 16.095], [7.97, 11.447, 21.646], [2.769, 4.465, 19.447], [0.306, 6.195, 23.659], [9.381, 2.696, 22.128], [6.71, 11.448, 23.227], [3.971, 2.778, 20.097], [8.998, 6.339, 14.111], [1.456, 7.944, 23.229], [9.402, 7.73, 12.256], [2.452, 10.095, 16.212], [0.396, 7.004, 16.289], [1.819, 8.501, 15.014], [8.091, 7.931, 16.084], [7.471, 3.002, 18.193], [9.247, 4.885, 17.536], [3.85, 2.777, 15.934], [9.156, 2.661, 20.066], [6.498, 8.32, 18.177], [4.02, 11.136, 17.565], [2.812, 6.422, 15.798], [0.523, 8.281, 15.579], [7.01, 9.941, 15.79], [7.655, 4.428, 14.184], [3.883, 6.182, 20.035], [0.82, 4.47, 19.14], [5.687, 6.196, 16.156], [9.536, 7.48, 13.575], [0.557, 2.895, 17.009], [8.066, 5.465, 13.501], [9.149, 7.879, 18.119]]}, "run_times": ["melt and quench of 2 cells with the learned potential PET-MAD, 64 runs (164 atoms): 2,577 to 6,967 s each on 4 vCPUs (AMD EPYC, Intel Xeon).", "r²SCAN relaxation, 128 runs (164 atoms): 108 to 1,309 s each on 16 vCPUs (AMD EPYC, Intel Xeon).", "HSE06 single point, 4 runs (164 atoms): 462 to 639 s each on 16 vCPUs (AMD EPYC)."]}